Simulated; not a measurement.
{"formula": "LaAgZn3", "space_group": "P6_3/mmc", "property": "orbital make-up of the electronic states", "method": {"name": "r²SCAN, with Löwdin's projections of the states", "program": "our DFT code", "known_error": "In our tests on 61 crystals, our DFT code and VASP agreed within 0.05 eV on a centre and 1 point on a share nine times in ten, but another choice of orbitals often changes a share by 10 to 60% of itself, and typically moves a centre by 0.1 eV, or by 0.3 for an early metal's d and 0.7 for a metal's p."}, "notes": ["Our DFT code projects the states on free atoms' orbitals, made orthogonal by Löwdin's method, and our own script averages over energy, so counts and shares are approximate.", "A shell's centre is the mean energy of the middle 80% of its filled states, over all its element's atoms, and its marks are the means around their 10% and 90% points. Its count includes its share of the bonds, so a formally empty shell has one too.", "In our tests against measurement (in arXiv:1505.05245 and arXiv:2007.11150), r²SCAN put the d states of Zn and Cd 1.6 to 3.2 eV too high.", "Energies are from the Fermi level, and states are counted down to −12 eV, or −17 for La 5d and Zn 3d. A shell may have gaps between its marks, so its centre is a mean and needn't be a level. Weight in a distant band can pull a mark far out, and the centre too.", "Densities of states are of both spins, and are converged to about 5%, except beside narrow peaks and in dips. Those at the Fermi level are averaged over about 0.1 eV, so beside a steep edge they take in its tail.", "The d shell of La is wide enough to take in part of the neighbours' states, so its weight in the filled states and at the Fermi level can be too high.", "The f shell of La is empty in the free atom, so its count is mixed in from other states, and its weight in the filled states and at the Fermi level depends much on the projection."], "caution": "Some of these results are doubtful; see the notes after them.", "values": {"filled_shells": {"La 5d": {"electrons_per_atom": 3.1, "centre_eV": -1.84, "lower_mark_eV": -5.8, "upper_mark_eV": -0.3}, "La 4f": {"electrons_per_atom": 0.1, "centre_eV": -1.45, "lower_mark_eV": -5.7, "upper_mark_eV": -0.1}, "Ag 4d": {"electrons_per_atom": 9.8, "centre_eV": -5.25, "lower_mark_eV": -6.7, "upper_mark_eV": -4.3}, "Zn 3d": {"electrons_per_atom": 10.0, "centre_eV": -7.45, "lower_mark_eV": -7.8, "upper_mark_eV": -7.0}}, "states_at_the_fermi_level_per_eV_per_atom": 0.54, "mean_states_per_eV_per_atom_in_ranges_from_the_fermi_level": {"−1.5 to 0 eV": 0.5, "−0.3 to 0 eV": 0.47, "0 to 0.3 eV": 0.52, "0 to 1.5 eV": 0.46}, "shares_at_the_fermi_level_percent": {"La 5d": 47, "La 4f": 4, "Ag 4d": 2, "Zn 3d": 1, "the rest": 46}, "states_at_the_fermi_level_per_eV_per_atom_of_its_element": {"La 5d": 1.28, "La 4f": 0.12, "Ag 4d": 0.054, "Zn 3d": 0.008}}, "structure": {"cell": {"a": 6.439, "c": 5.639}, "sites": [["La", "2c", "1/3", "2/3", 0.25], ["Ag", "2a", 0, 0, 0], ["Zn", "6h", 0.8019, 0.6038, 0.25]], "relaxed_in": "r²SCAN", "starting_structure": "a calculated one from the Alexandria database"}, "ground_state": {"method": "r²SCAN", "program": "our DFT code", "energy_above_hull_meV_per_atom": 93, "magnetic_order": "none"}, "notes_on_the_results": {"notes": ["Within 1.5 eV of the Fermi level the density of states, per eV and atom and averaged over about 0.1 eV, is highest (0.68) at −0.60 eV. It stays above half of that from −1.43 to +1.08 eV. Within 1.5 eV of the Fermi level it is lowest (0.28) at +1.15 eV.", "The rest of the states lies in shells that aren't named, such as most elements' outer s, or in no orbital, as between the atoms. At the Fermi level it is so large that the named shells are a poor description. Most metals' empty p shells aren't projected on, so their neighbours' counts and shares take in part of that weight."]}, "run_times": {"this_property": ["Our DFT code, r²SCAN single point with density of states (10 atoms, 7×7×7 k-mesh, 12×12×12 k-mesh for the density of states): 19 s on 16 vCPUs (Intel Xeon)."]}}